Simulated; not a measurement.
{"formula": "C4H16I4N2O2Sn", "space_group": "P2_1/c", "property": "band gap", "method": {"name": "HSE06, without phonons or spin–orbit coupling, but for the values that name the coupling", "program": "dft", "known_error": "In our tests on 150 semiconductors to which it gave 1 to 4 eV, HSE06 missed the measured gap by 0.3 eV on average, and was up to about 1 eV too narrow in ionic ones."}, "notes": ["The change that spin–orbit coupling makes to the gap is from HSE06 made self-consistent with it.", "HSE06's band edges weren't searched for again with the coupling, so its gap with that may really be narrower.", "If this is a halide perovskite, its gap with the coupling is far too narrow: in our tests by 0.5 eV with germanium, and in static cubic cells by 1.1 to 2.1 with tin and 1.5 with lead.", "Coordinates of k are in the reciprocal axes of the conventional cell."], "caution": "The crystal's structure or ground state is in some doubt; see the notes after the results.", "values": {"band_gap_eV": 1.56, "gap_type": "direct", "valence_top_at": "zone-boundary point k = (0.5, 0, 0)", "conduction_bottom_at": "zone-boundary point k = (0.5, 0, 0)", "least_direct_gap_eV": 1.56, "band_gap_with_spin_orbit_eV": 1.29, "least_direct_gap_with_spin_orbit_eV": 1.29}, "structure": {"cell": {"a": 9.998, "b": 8.929, "c": 8.852, "beta": 100.85}, "sites": [["N", "4e", 0.2789, 0.0722, 0.4712], ["H", "4e", 0.206, 0.0017, 0.4119], ["H", "4e", 0.2393, 0.0504, 0.6956], ["H", "4e", 0.2412, 0.1797, 0.4655], ["H", "4e", 0.2618, 0.704, 0.0968], ["H", "4e", 0.362, 0.0746, 0.4177], ["H", "4e", 0.3862, 0.6706, 0.2642], ["H", "4e", 0.4106, 0.0927, 0.6833], ["H", "4e", 0.4611, 0.7243, 0.5417], ["Sn", "2a", 0, 0, 0], ["C", "4e", 0.3219, 0.0253, 0.635], ["C", "4e", 0.3532, 0.6393, 0.1433], ["O", "4e", 0.4569, 0.6681, 0.0561], ["I", "4e", 0.0249, 0.715, 0.7907], ["I", "4e", 0.3169, 0.0436, 0.0695]], "relaxed_in": "r²SCAN+rVV10", "starting_structure": "a measured one from the Crystallography Open Database"}, "ground_state": {"method": "r²SCAN+rVV10", "program": "dft", "energy_above_hull_meV_per_atom": 85, "band_gap_eV": 1.26, "band_gap_with_spin_orbit_eV": 1.02, "magnetic_order": "none"}, "notes_on_the_results": {"notes": ["The remaining notes are on the crystal's structure and ground state.", "The ground state's band edges weren't searched for again with spin–orbit coupling, so its gap with that may be too wide."]}, "run_times": {"this_property": ["HSE06 single point with band energies (58 atoms, 18 k-points, bands at 2 k-points): 43 s on 32 vCPUs (AMD EPYC).", "HSE06 single point with band energies (58 atoms, 6 k-points, bands at 1 k-point): 26 s on 16 vCPUs (AMD EPYC).", "HSE06+SOC single point with band energies (58 atoms, 6 k-points, bands at 1 k-point): 1.7 min on 32 vCPUs (AMD EPYC).", "Together these used 85 vCPU-minutes."]}}